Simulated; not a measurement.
{"formula": "C6H16N2O10Te2V2", "space_group": "P-1", "property": "spin–orbit splittings at the band edges", "method": {"name": "r²SCAN with spin–orbit coupling", "program": "dft", "known_error": "In our tests on 11 semiconductors with no atom heavier than tellurium, r²SCAN's split-off energies were typically 5% under the measured ones (in Carrier and Wei, arXiv:cond-mat/0403409), while its gaps are usually too narrow, and its spin splittings have had only one test against measurement (Sakano et al., arXiv:1205.3005)."}, "notes": ["The bands, and so the gap, were made self-consistent with spin–orbit coupling, with no atom moved.", "The crystal has an inversion, which with time reversal keeps every level twofold, so no band's spins are split.", "Coordinates of k are in the reciprocal axes of the conventional cell.", "The remaining notes are on the crystal's structure and ground state.", "The gap in r²SCAN+rVV10 is typically 20 to 30% too narrow, by our tests."], "structure": {"cell": {"a": 6.69, "b": 6.973, "c": 8.59, "alpha": 70.92, "beta": 80.55, "gamma": 86.06}, "sites": [["N", "2i", 0.2131, 0.037, 0.4727], ["H", "2i", 0.0387, 0.2821, 0.3457], ["H", "2i", 0.1087, 0.9535, 0.2893], ["H", "2i", 0.1233, 0.3076, 0.5238], ["H", "2i", 0.2481, 0.6037, 0.3697], ["H", "2i", 0.2626, 0.9691, 0.5875], ["H", "2i", 0.3252, 0.6332, 0.5489], ["H", "2i", 0.3443, 0.0983, 0.3878], ["H", "2i", 0.4393, 0.7787, 0.3453], ["V", "2i", 0.1576, 0.2812, 0.935], ["C", "2i", 0.0616, 0.2033, 0.4742], ["C", "2i", 0.1368, 0.8769, 0.417], ["C", "2i", 0.2982, 0.7122, 0.4215], ["O", "2i", 0.0567, 0.7932, 0.9031], ["O", "2i", 0.067, 0.3748, 0.7625], ["O", "2i", 0.3083, 0.0722, 0.9384], ["O", "2i", 0.3054, 0.454, 0.9726], ["O", "2i", 0.4434, 0.8303, 0.7306], ["Te", "2i", 0.3345, 0.7586, 0.9498]], "relaxed_in": "r²SCAN+rVV10", "starting_structure": "a measured one from the Crystallography Open Database"}, "values": {"r²SCAN_gap_without_the_coupling_eV": 3.29, "r²SCAN_gap_with_the_coupling_eV": 3.28, "valence_top_at": "zone-boundary point k = (0.5, 0, 0)", "conduction_bottom_at": "near k = (0.5, 0.08, 0.5)", "valence_spin_splitting_meV": 0, "valence_spin_splitting_coefficient_α_eV_Å": 0, "conduction_spin_splitting_meV": 0, "conduction_spin_splitting_coefficient_α_eV_Å": 0}, "ground_state": {"method": "r²SCAN+rVV10", "program": "dft", "energy_above_hull_meV_per_atom": 161, "magnetic_order": "none"}, "notes_on_the_results": {"notes": ["Without the coupling, neither edge is a threefold level that lies clear of the other bands, so no split-off energy is given."]}, "run_times": {"this_property": ["r²SCAN single point, 2 runs (38 atoms): 9 s (32 k-points) and 19 s (120 k-points) on 16 vCPUs (AMD EPYC).", "r²SCAN single point with band energies, 2 runs (38 atoms, 32 k-points): 14 s (bands at 45 k-points) and 19 s (bands at 106 k-points) on 16 vCPUs (AMD EPYC).", "r²SCAN+SOC single point with band energies (38 atoms, 32 k-points, with a search for the band edges over many further k-points): 35 s on 16 vCPUs (AMD EPYC).", "Together these used 26 vCPU-minutes."]}}